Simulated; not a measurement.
{"title": "GeH₄(g) + H* → GeH₃* + H₂(g), at a surface Si atom on H-covered Si₀.₇₅Ge₀.₂₅(001)-2×1, strained to the lattice of Si (−1.0%)", "sort": "exchange with a surface group", "process": "epitaxy on Si₀.₇₅Ge₀.₂₅ from the vapour, or its doping, pretreatment or contamination", "equation": "GeH₄(g) + H* → GeH₃* + H₂(g)", "surface": "H-covered Si₀.₇₅Ge₀.₂₅(001)-2×1, strained to the lattice of Si (−1.0%): rows of dimers, eight to a cell. Each dangling bond bears H. The site is a surface Si atom. In the equation, * marks a group on the surface.", "molecules": ["germane"], "series": [{"series": "exchange with a surface group, as the crystal changes (reaction: GeH₄(g) + H* → GeH₃* + H₂(g); face: (001)-2×1; cover of the other sites: H; strain: that of growth on Si; at a surface Si atom)", "what_changes": "the crystal", "here": "Si₀.₇₅Ge₀.₂₅"}, {"series": "exchange with a surface group, as the reaction changes (crystal: Si₀.₇₅Ge₀.₂₅; face: (001)-2×1; cover of the other sites: H; strain: that of growth on Si; at a surface Si atom)", "what_changes": "the reaction", "here": "GeH₄(g) + H* → GeH₃* + H₂(g)"}], "method": {"slab": "The slab has 7 atomic layers, and was built, before its strain, at the weighted mean of the r²SCAN+rVV10 lattice constants of Si and Ge. Its atoms are in one fixed random arrangement, apart from the site's, and other arrangements would give other values. Its lowest two layers are held, as is the underside's ending of H. The top's reconstruction and cover were chosen, and weren't tested against others. For this record DFT relaxed all but the 64 held atoms of the slab's 160 (Ge₂₇Si₈₅H₄₈), in a periodic cell of 15.37 by 15.37 Å at 90° (2.36 nm²) that is 30 Å high.", "dft": "Plane-wave PAW DFT in our DFT code, with a cutoff of 510 eV (around which the plane waves fade out), the single k-point (0.25, 0.25), Gaussian smearing of 0.02 eV and a dipole correction. Each gas is one molecule in a box, at the same cutoff. Structures were converged on r²SCAN+rVV10's own forces, to 0.03 eV/Å unless a doubt says otherwise, by our optimiser, in which a learned potential only chooses the next point. Each energy is then a single point with a search for lower electronic states, magnetic ones included. The values in HSE06-D3(BJ), rev-vdW-DF2, RPBE and ωB97M-V are such single points on r²SCAN+rVV10's structures, and not those methods' own minima or saddles. RPBE has no dispersion term, so can put a state that dispersion binds, as it does a large adsorbed molecule, far too high.", "search": "Paths were searched with the potential PET-MAD (PET-MAD-S 1.6, learned from r²SCAN without spin), with D3(BJ) added. From 2 choices of reacting atoms it relaxed 397 poses with the bonds half made, tried to climb from 49 of them to saddles, and drove the bonds from 30 other starts, and found 33 paths, repeats included. The choices were of these sorts: the two bonds swap partners; the molecule's Ge atom gives one of its own H atoms to the leaving group, and takes the surface's. 8 of the lowest paths were then tried in DFT. The record gives one that runs downhill from the gas if there is one, and otherwise the lowest, preferring those without side reactions. Each saddle has a negative curvature in DFT, and was followed down on both sides. A lower path, or another reaction altogether, may exist. Any barrier between the gas and the path's start wasn't searched for in DFT.", "zero_point_terms": "They are harmonic, from the vibrations of 11 atoms at and around the reacting bonds, with all the others held. Each is for r²SCAN+rVV10's own states, and needn't suit a method whose value is between others.", "warnings": "The optimiser's points go through the program's interface for dynamics, which can warn of a trajectory's energy whenever the search jumps to an unrelated structure. A real change of electronic state at a given structure shows against its single point, and is then listed as a doubt."}, "known_errors": ["This sort of step hasn't been checked against measurements. Where 17 of our saddles' energies from the gas were set against experiments, mostly for small molecules on silicon and metals, r²SCAN+rVV10 was off by 0.38 eV on average (70% of their mean size), and too low in 16. On the same structures the error was 0.30 eV (55%) in rev-vdW-DF2, 0.28 eV (51%) in RPBE.", "In 94 random steps of this kind, a second search with two to four times the tries found a path more than 0.1 eV lower, or one with no barrier, in 6, where barriers averaged 1.0 eV. Six slower ones hadn't ended, and neither search can find a mechanism that wasn't among its routes.", "On our structures, mostly of non-metals, VASP's single points repeated 133 of r²SCAN+rVV10's barriers to 0.008 eV on average (1% of their mean size), and 159 reaction energies to 0.012 eV (1%). A finer k-mesh moved such values by under 0.01 eV on average (under 1%), and by 0.17 eV at most.", "Energies are electronic ones, extrapolated to no smearing, with no zero-point, thermal or entropy terms and no spin–orbit coupling. They hold for this slab and coverage, and the slab's size wasn't varied for this case."], "doubts": ["Some of these results are doubtful; see the notes after them."], "reacting_bonds": {"site_and_mechanism": "the molecule's Ge atom gives one of its own H atoms to the leaving group, and takes the surface's", "bonds_to_form": ["Ge161–Si11", "Ge161–H159", "H163–H162"], "bonds_to_break": ["Ge161–H162", "Ge161–H163", "Si11–H159"]}, "outcome": "4 saddles were found on the path.", "values": [{"quantity": "barrier", "definition": "The energy of saddle 1 less that of the path's start. It's the path's largest rise from a minimum to a later saddle.", "eV": {"r²SCAN+rVV10": 2.08, "HSE06-D3(BJ)": 2.15, "rev-vdW-DF2": 1.94, "RPBE": 2.04, "ωB97M-V": 2.24}, "agreement": "The slab's 4 methods with dispersion span 0.30 eV, or 14% of r²SCAN+rVV10's value.", "zero_point_term_to_add_eV": {"r²SCAN+rVV10": -0.11}}, {"quantity": "saddle's energy from the gas", "definition": "The energy of saddle 1 less that of the reactants apart. It's negative where the saddle lies below the gas's level.", "eV": {"r²SCAN+rVV10": 1.89, "HSE06-D3(BJ)": 1.84, "rev-vdW-DF2": 1.75, "RPBE": 2.24, "ωB97M-V": 1.97}, "agreement": "The slab's 4 methods with dispersion agree on the sign, and span 0.22 eV, or 12% of r²SCAN+rVV10's value. RPBE, without dispersion, has the same sign as r²SCAN+rVV10.", "zero_point_term_to_add_eV": {"r²SCAN+rVV10": -0.08}}, {"quantity": "reverse barrier", "definition": "The energy of saddle 1 less that of the path's end. It's the largest such rise on the way back from the path's end.", "eV": {"r²SCAN+rVV10": 2.22, "HSE06-D3(BJ)": 2.31, "rev-vdW-DF2": 2.14, "RPBE": 2.28, "ωB97M-V": 2.28}, "agreement": "The slab's 4 methods with dispersion span 0.17 eV, or 8% of r²SCAN+rVV10's value.", "zero_point_term_to_add_eV": {"r²SCAN+rVV10": -0.02}}, {"quantity": "largest rise", "definition": "Each method's own largest rise from one state to a later one, between the reactants and the products, among the states that it calculated. In r²SCAN+rVV10 it's from the path's start to saddle 1.", "eV": {"r²SCAN+rVV10": 2.08, "HSE06-D3(BJ)": 2.15, "rev-vdW-DF2": 1.94, "RPBE": 2.24, "ωB97M-V": 2.24}, "agreement": "The slab's 4 methods with dispersion span 0.30 eV, or 14% of r²SCAN+rVV10's value.", "zero_point_term_to_add_eV": {"r²SCAN+rVV10": -0.11}}, {"quantity": "adsorption energy", "definition": "The energy of the path's start less that of the reactants apart. It's negative where the gas binds, before it reacts. Only places near the reacting sites were searched.", "eV": {"r²SCAN+rVV10": -0.19, "HSE06-D3(BJ)": -0.31, "rev-vdW-DF2": -0.19, "RPBE": 0.19, "ωB97M-V": -0.27}, "agreement": "The slab's 4 methods with dispersion agree on the sign, and span 0.12 eV, or 63% of r²SCAN+rVV10's value. RPBE, without dispersion, has the opposite sign to r²SCAN+rVV10.", "zero_point_term_to_add_eV": {"r²SCAN+rVV10": 0.03}}, {"quantity": "reaction energy", "definition": "The energy of the products apart less that of the reactants apart. It's negative where the step releases energy. The surface after was relaxed from this path's end, and may not be in its lowest form.", "eV": {"r²SCAN+rVV10": -0.3, "HSE06-D3(BJ)": -0.41, "rev-vdW-DF2": -0.34, "RPBE": -0.1, "ωB97M-V": -0.25}, "agreement": "The slab's 4 methods with dispersion agree on the sign, and span 0.16 eV, or 53% of r²SCAN+rVV10's value. RPBE, without dispersion, has the same sign as r²SCAN+rVV10.", "zero_point_term_to_add_eV": {"r²SCAN+rVV10": -0.1}}, {"quantity": "reaction energy before anything leaves", "definition": "The energy of the path's end less that of the reactants apart.", "eV": {"r²SCAN+rVV10": -0.34, "HSE06-D3(BJ)": -0.47, "rev-vdW-DF2": -0.38, "RPBE": -0.05, "ωB97M-V": -0.31}, "agreement": "The slab's 4 methods with dispersion agree on the sign, and span 0.16 eV, or 47% of r²SCAN+rVV10's value. RPBE, without dispersion, has the same sign as r²SCAN+rVV10.", "zero_point_term_to_add_eV": {"r²SCAN+rVV10": -0.06}}, {"quantity": "desorption energy of what leaves", "definition": "The energy of the products apart less that of the path's end. It includes the surface's relaxation afterwards, and no barrier to it was searched for.", "eV": {"r²SCAN+rVV10": 0.03, "HSE06-D3(BJ)": 0.06, "rev-vdW-DF2": 0.04, "RPBE": -0.05, "ωB97M-V": 0.06}, "agreement": "The slab's 4 methods with dispersion agree on the sign, and span 0.03 eV.", "zero_point_term_to_add_eV": {"r²SCAN+rVV10": -0.04}}], "rate_constants": {"about": "log₁₀ of rates in s⁻¹ over one saddle at one site, by harmonic transition-state theory. Each takes its method's energies, and r²SCAN+rVV10's quantum vibrations of the atoms that the zero-point terms cover, with those under 50 cm⁻¹ raised to that. The spread is that of the methods with dispersion. It isn't the whole error, since tunnelling, other paths, anharmonic motion and the other atoms' entropy are left out. None is given where a barrier is too low for the theory, or from a molecule that the method binds by under 3kT. They haven't been checked against measurements, and aren't rates of growth or etching.", "tables": [{"of": "From the gas over saddle 1. It's for a free site and an ideal gas at 1 Torr, and holds while adsorbed molecules mostly desorb again. None is given where they would mostly fill the site.", "rates": [{"celsius": 400, "log10_per_second": {"r²SCAN+rVV10": -9.7, "HSE06-D3(BJ)": -9.4, "rev-vdW-DF2": -8.7, "RPBE": -12.3, "ωB97M-V": -10.3}, "spread_in_decades": 1.6}, {"celsius": 600, "log10_per_second": {"r²SCAN+rVV10": -6.3, "HSE06-D3(BJ)": -6.1, "rev-vdW-DF2": -5.6, "RPBE": -8.4, "ωB97M-V": -6.8}, "spread_in_decades": 1.2}, {"celsius": 800, "log10_per_second": {"r²SCAN+rVV10": -4.2, "HSE06-D3(BJ)": -4.0, "rev-vdW-DF2": -3.6, "RPBE": -5.8, "ωB97M-V": -4.6}, "spread_in_decades": 1.0}, {"celsius": 1000, "log10_per_second": {"r²SCAN+rVV10": -2.7, "HSE06-D3(BJ)": -2.5, "rev-vdW-DF2": -2.1, "RPBE": -4.1, "ωB97M-V": -3.0}, "spread_in_decades": 0.9}]}, {"of": "From the path's start over saddle 1. The molecule can desorb instead, so this doesn't rank gases by how readily they react.", "rates": [{"celsius": 400, "log10_per_second": {"r²SCAN+rVV10": null, "HSE06-D3(BJ)": -2.2, "rev-vdW-DF2": null, "RPBE": null, "ωB97M-V": -2.9}}, {"celsius": 600, "log10_per_second": {"r²SCAN+rVV10": null, "HSE06-D3(BJ)": 1.4, "rev-vdW-DF2": null, "RPBE": null, "ωB97M-V": 0.9}}]}]}, "notes": ["Where two minima follow each other on the path, the saddle between them wasn't located. They can differ in conformation or in bonding."], "states": {"about": "All of these are r²SCAN+rVV10's, unless a key names another method. An atom's number is its place in the cell, and a bonded neighbour is any atom within about 1.3 times the sum of the covalent radii, which at a saddle can be a mere contact. Energies count from the surface before the step, with any arriving gas far away. An imaginary wavenumber is from DFT's curvature along a direction that the optimiser's model gave, so its size is a lower limit. Stiff vibrations are the harmonic ones above 1300 cm⁻¹, of the atoms around the reacting bonds alone. Bader's charges are left out where their basins were doubtful, and on a slab with covalent bonds between like atoms, where their signs can mislead. Löwdin's are on another scale, and are too positive by the electrons that their orbitals miss, as their mean shows. A slab's gap and edges are those of the whole thin slab at its k-points, surface states and underside included, so they aren't the material's own. Those points omit Γ, so they can overstate even the slab's gap, and serve only to compare states. Where a molecule has no bound empty level, its LUMO is a state of its box. The dipole is the whole cell's, and is positive where its positive end is on top.", "in_order": [{"state": "the surface before the step", "is": "a minimum", "lengths_Å": {"Si11–H159": 1.49}, "stiff_vibrations_per_cm": [2156, 2163], "bonded_neighbours_Å": {"Si11": "H159 1.49, Si27 2.34, Si12 2.40, Ge23 2.38", "H159": "Si11 1.49"}, "loewdin_charges_e": {"Si11": 0.17, "H159": -0.04, "mean of all atoms": 0.04}, "gap_eV": {"r²SCAN+rVV10": 1.97, "HSE06-D3(BJ)": 2.42}, "band_edges_from_the_vacuum_eV": {"r²SCAN+rVV10": {"highest_filled": -5.23, "lowest_empty": -3.26}, "HSE06-D3(BJ)": {"highest_filled": -5.46, "lowest_empty": -3.04}}, "dipole_e_Å": 0.23}, {"state": "the arriving gas", "is": "a molecule of GeH₄", "lengths_Å": {"H163–H162": 2.48, "Ge161–H162": 1.52, "Ge161–H163": 1.52}, "stiff_vibrations_per_cm": [2165, 2175, 2176, 2176], "bonded_neighbours_Å": {"Ge161": "H162 1.52, H165 1.52, H164 1.52, H163 1.52", "H162": "Ge161 1.52", "H163": "Ge161 1.52"}, "loewdin_charges_e": {"Ge161": 0.39, "H162": -0.04, "H163": -0.04, "mean of all atoms": 0.04}, "homo_lumo_gap_eV": {"r²SCAN+rVV10": 8.5, "HSE06-D3(BJ)": 8.66}}, {"state": "the path's start", "is": "a minimum", "energy_eV": -0.19, "lengths_Å": {"Ge161–Si11": 4.17, "Ge161–H159": 3.01, "H163–H162": 2.48, "Ge161–H162": 1.52, "Ge161–H163": 1.52, "Si11–H159": 1.49}, "stiff_vibrations_per_cm": [2138, 2155, 2158, 2162, 2167, 2174], "bonded_neighbours_Å": {"Si11": "H159 1.49, Si27 2.34, Si12 2.40, Ge23 2.38", "H159": "Si11 1.49", "Ge161": "H163 1.52, H165 1.52, H164 1.52, H162 1.52", "H162": "Ge161 1.52", "H163": "Ge161 1.52"}, "loewdin_charges_e": {"Si11": 0.18, "H159": -0.06, "Ge161": 0.36, "H162": -0.07, "H163": -0.04, "mean of all atoms": 0.04}, "gap_eV": {"r²SCAN+rVV10": 1.97, "HSE06-D3(BJ)": 2.42}, "dipole_e_Å": 0.24}, {"state": "saddle 1", "is": "a saddle", "energy_eV": 1.89, "lengths_Å": {"Ge161–Si11": 4.1, "Ge161–H159": 3.07, "H163–H162": 1.25, "Ge161–H162": 1.56, "Ge161–H163": 1.7, "Si11–H159": 1.49}, "angles_deg": {"H162–Ge161–Si11": 44, "H163–Ge161–Si11": 69, "H159–Si11–Ge161": 38, "H162–Ge161–H159": 48, "H163–Ge161–H159": 58, "Si11–H159–Ge161": 125, "Ge161–H162–H163": 74, "Ge161–H163–H162": 61}, "imaginary_wavenumber_per_cm": 1161, "stiff_vibrations_per_cm": [1594, 2064, 2110, 2134, 2158, 2175], "bonded_neighbours_Å": {"Si11": "H159 1.49, Si27 2.34, Si12 2.39, Ge23 2.39", "H159": "Si11 1.49", "Ge161": "H165 1.53, H164 1.53, H162 1.56, H163 1.70", "H162": "Ge161 1.56", "H163": "Ge161 1.70"}, "loewdin_charges_e": {"Si11": 0.17, "H159": -0.06, "Ge161": 0.05, "H162": 0.07, "H163": 0.08, "mean of all atoms": 0.04}, "gap_eV": {"r²SCAN+rVV10": 1.96, "HSE06-D3(BJ)": 2.41}, "dipole_e_Å": 0.22}, {"state": "intermediate 1", "is": "a minimum", "energy_eV": 1.06, "lengths_Å": {"Ge161–Si11": 4.75, "Ge161–H159": 4.08, "H163–H162": 0.75, "Ge161–H162": 2.71, "Ge161–H163": 2.76, "Si11–H159": 1.49}, "other_bonds_since_the_reactants": "Ge14–Ge161 and H156–Ge161 formed"}, {"state": "intermediate 2", "is": "a minimum", "energy_eV": 0.96, "lengths_Å": {"Ge161–Si11": 4.65, "Ge161–H159": 4.23, "H163–H162": 0.74, "Ge161–H162": 4.69, "Ge161–H163": 4.12, "Si11–H159": 1.49}, "other_bonds_since_the_reactants": "Si15–Ge161 formed"}, {"state": "saddle 2", "is": "a saddle", "energy_eV": 1.34, "lengths_Å": {"Ge161–Si11": 3.43, "Ge161–H159": 3.12, "H163–H162": 0.74, "Ge161–H162": 4.62, "Ge161–H163": 4.24, "Si11–H159": 1.49}, "angles_deg": {"H162–Ge161–Si11": 51, "H163–Ge161–Si11": 59, "H159–Si11–Ge161": 65, "H162–Ge161–H159": 39, "H163–Ge161–H159": 47, "Si11–H159–Ge161": 89, "Ge161–H162–H163": 55, "Ge161–H163–H162": 116}, "imaginary_wavenumber_per_cm": 53, "stiff_vibrations_per_cm": [1956, 1985, 2155, 2172, 4403], "bonded_neighbours_Å": {"Si11": "H159 1.49, Si27 2.36, Si12 2.39, Ge23 2.39", "H159": "Si11 1.49", "Ge161": "H164 1.56, H165 1.56, Si27 2.72, Si26 2.72", "H162": "H163 0.74", "H163": "H162 0.74"}, "loewdin_charges_e": {"Si11": 0.18, "H159": -0.05, "Ge161": 0.2, "H162": 0.03, "H163": 0.04, "mean of all atoms": 0.04}, "gap_eV": {"r²SCAN+rVV10": 1.25, "HSE06-D3(BJ)": 1.59}, "dipole_e_Å": 0.19, "other_bonds_since_the_reactants": "Si26–Ge161 and Si27–Ge161 formed"}, {"state": "intermediate 3", "is": "a minimum", "energy_eV": 0.93, "lengths_Å": {"Ge161–Si11": 2.91, "Ge161–H159": 2.26, "H163–H162": 0.74, "Ge161–H162": 4.87, "Ge161–H163": 4.55, "Si11–H159": 1.52}, "other_bonds_since_the_reactants": "Si10–Ge161 formed"}, {"state": "saddle 3", "is": "a saddle", "energy_eV": 1.32, "lengths_Å": {"Ge161–Si11": 2.66, "Ge161–H159": 3.08, "H163–H162": 0.74, "Ge161–H162": 4.45, "Ge161–H163": 3.92, "Si11–H159": 1.49}, "angles_deg": {"H162–Ge161–Si11": 59, "H163–Ge161–Si11": 66, "H159–Si11–Ge161": 92, "H162–Ge161–H159": 51, "H163–Ge161–H159": 57, "Si11–H159–Ge161": 59, "Ge161–H162–H163": 41, "Ge161–H163–H162": 132}, "imaginary_wavenumber_per_cm": 52, "stiff_vibrations_per_cm": [1932, 2002, 2129, 2159, 4399], "bonded_neighbours_Å": {"Si11": "H159 1.49, Ge23 2.38, Ge161 2.66, Si12 2.38, Si27 2.76", "H159": "Si11 1.49", "Ge161": "H164 1.55, H165 1.56, Si27 2.44, Si11 2.66", "H162": "H163 0.74", "H163": "H162 0.74"}, "loewdin_charges_e": {"Si11": 0.22, "H159": -0.05, "Ge161": 0.04, "H162": 0.04, "H163": 0.03, "mean of all atoms": 0.04}, "gap_eV": {"r²SCAN+rVV10": 1.94, "HSE06-D3(BJ)": 2.38}, "dipole_e_Å": 0.2, "other_bonds_since_the_reactants": "Si27–Ge161 formed"}, {"state": "intermediate 4", "is": "a minimum", "energy_eV": 0.44, "lengths_Å": {"Ge161–Si11": 2.31, "Ge161–H159": 3.27, "H163–H162": 0.74, "Ge161–H162": 3.98, "Ge161–H163": 3.54, "Si11–H159": 1.49}, "other_bonds_since_the_reactants": "Si27–Ge161 formed, and Si11–Si27 parted"}, {"state": "intermediate 5", "is": "a minimum", "energy_eV": 0.93, "lengths_Å": {"Ge161–Si11": 2.93, "Ge161–H159": 2.29, "H163–H162": 0.74, "Ge161–H162": 5.05, "Ge161–H163": 4.46, "Si11–H159": 1.52}, "other_bonds_since_the_reactants": "Si10–Ge161 formed"}, {"state": "saddle 4", "is": "a saddle", "energy_eV": 1.09, "lengths_Å": {"Ge161–Si11": 2.41, "Ge161–H159": 1.71, "H163–H162": 0.74, "Ge161–H162": 4.1, "Ge161–H163": 3.48, "Si11–H159": 1.81}, "angles_deg": {"H162–Ge161–Si11": 70, "H163–Ge161–Si11": 76, "H159–Si11–Ge161": 45, "H162–Ge161–H159": 53, "H163–Ge161–H159": 56, "Si11–H159–Ge161": 86, "Ge161–H162–H163": 31, "Ge161–H163–H162": 143}, "imaginary_wavenumber_per_cm": 290, "stiff_vibrations_per_cm": [1512, 2040, 2070, 2163, 4389], "bonded_neighbours_Å": {"Si11": "H159 1.81, Si27 2.34, Si12 2.43, Ge23 2.39, Ge161 2.41", "H159": "Ge161 1.71, Si11 1.81", "Ge161": "H164 1.54, H165 1.54, H159 1.71, Si11 2.41", "H162": "H163 0.74", "H163": "H162 0.74"}, "loewdin_charges_e": {"Si11": 0.2, "H159": 0.02, "Ge161": 0.04, "H162": 0.03, "H163": 0.03, "mean of all atoms": 0.04}, "gap_eV": {"r²SCAN+rVV10": 1.89, "HSE06-D3(BJ)": 2.32}, "dipole_e_Å": 0.18}, {"state": "the path's end", "is": "a minimum", "energy_eV": -0.34, "lengths_Å": {"Ge161–Si11": 2.37, "Ge161–H159": 1.53, "H163–H162": 0.74, "Ge161–H162": 3.76, "Ge161–H163": 3.41, "Si11–H159": 3.25}, "stiff_vibrations_per_cm": [2114, 2129, 2135, 2158, 4403], "bonded_neighbours_Å": {"Si11": "Si27 2.34, Si12 2.40, Ge161 2.37, Ge23 2.39", "H159": "Ge161 1.53", "Ge161": "H165 1.53, H159 1.53, H164 1.53, Si11 2.37", "H162": "H163 0.74", "H163": "H162 0.74"}, "loewdin_charges_e": {"Si11": 0.06, "H159": -0.03, "Ge161": 0.24, "H162": 0.03, "H163": 0.04, "mean of all atoms": 0.04}, "gap_eV": {"r²SCAN+rVV10": 1.96, "HSE06-D3(BJ)": 2.41}, "dipole_e_Å": 0.23}, {"state": "the surface after the step", "is": "a minimum", "lengths_Å": {"Ge161–Si11": 2.37, "Ge161–H159": 1.53, "Si11–H159": 3.24}, "stiff_vibrations_per_cm": [2115, 2129, 2134, 2155], "bonded_neighbours_Å": {"Si11": "Si27 2.34, Si12 2.40, Ge161 2.37, Ge23 2.39", "H159": "Ge161 1.53", "Ge161": "H159 1.53, H165 1.53, H164 1.53, Si11 2.37"}, "loewdin_charges_e": {"Si11": 0.06, "H159": -0.03, "Ge161": 0.25, "mean of all atoms": 0.04}, "gap_eV": {"r²SCAN+rVV10": 1.96, "HSE06-D3(BJ)": 2.41}, "band_edges_from_the_vacuum_eV": {"r²SCAN+rVV10": {"highest_filled": -5.23, "lowest_empty": -3.27}, "HSE06-D3(BJ)": {"highest_filled": -5.46, "lowest_empty": -3.05}}, "dipole_e_Å": 0.22}, {"state": "the leaving gas", "is": "a molecule of H₂", "lengths_Å": {"H163–H162": 0.74}, "stiff_vibrations_per_cm": [4428], "bonded_neighbours_Å": {"H162": "H163 0.74", "H163": "H162 0.74"}, "loewdin_charges_e": {"H162": 0.04, "H163": 0.04, "mean of all atoms": 0.04}, "homo_lumo_gap_eV": {"r²SCAN+rVV10": 10.91, "HSE06-D3(BJ)": 11.49}}]}, "structures": {"about": "Positions in Å of the reacting groups and the atoms that hold them, with the vacuum along +z. The slab is periodic in its plane, so two bonded atoms may be printed a cell apart. The minima and saddles are r²SCAN+rVV10's.", "the path's start": "Si11 8.47 7.74 15.18; Si12 10.87 7.70 15.14; Ge23 7.80 5.80 13.96; Si26 3.71 9.58 13.93; Si27 7.84 9.62 13.94; H159 7.97 7.74 16.58; Ge161 5.75 9.20 17.97; H162 5.76 9.49 16.47; H163 5.78 7.70 18.20; H164 6.97 9.84 18.61; H165 4.48 9.79 18.58", "saddle 1": "Si11 8.49 7.73 15.18; Si12 10.88 7.70 15.13; Ge23 7.81 5.80 13.97; Si26 3.71 9.58 13.95; Si27 7.84 9.62 13.95; H159 8.03 7.71 16.60; Ge161 5.75 9.44 17.72; H162 5.77 8.23 16.74; H163 5.78 7.75 17.88; H164 7.01 9.37 18.58; H165 4.49 9.34 18.58", "saddle 2": "Si11 8.52 7.70 15.23; Si12 10.91 7.69 15.13; Ge23 7.81 5.80 13.96; Si26 3.83 9.58 14.11; Si27 7.72 9.62 14.11; H159 8.08 7.60 16.65; Ge161 5.77 9.60 16.01; H162 9.89 9.42 18.10; H163 9.34 9.90 18.27; H164 5.80 10.82 16.98; H165 5.75 8.46 17.07", "saddle 3": "Si11 8.61 7.46 15.43; Si12 10.97 7.71 15.15; Ge23 7.85 5.78 13.92; Si26 3.71 9.59 13.93; Si27 7.70 9.68 14.07; H159 8.60 6.79 16.77; Ge161 6.50 8.94 16.07; H162 10.35 9.36 18.27; H163 9.67 9.65 18.27; H164 7.38 9.12 17.34; H165 6.19 7.41 16.07", "saddle 4": "Si11 8.39 7.75 15.17; Si12 10.82 7.69 15.15; Ge23 7.81 5.79 13.93; Si26 3.71 9.58 13.93; Si27 7.83 9.64 13.91; H159 8.54 8.34 16.88; Ge161 6.89 7.91 17.05; H162 10.12 5.58 18.00; H163 9.51 5.95 18.22; H164 6.66 9.37 17.48; H165 7.29 7.15 18.32", "the path's end": "Si11 8.44 7.75 15.19; Si12 10.84 7.70 15.15; Ge23 7.80 5.80 13.96; Si26 3.71 9.58 13.92; Si27 7.85 9.62 13.90; H159 8.35 8.76 18.28; Ge161 7.47 7.92 17.35; H162 10.39 5.67 18.11; H163 9.79 5.72 18.54; H164 6.11 8.60 17.23; H165 7.27 6.54 17.98"}, "notes_on_the_results": {"doubts": ["Intermediate 5 lies 0.49 eV above intermediate 4. No path up to it was converged, so a higher saddle may lie there.", "By intermediate 4, Si11–Si27 parted too. The equation doesn't show that, and the energies include it."]}, "run_times": ["relaxations with the learned potential PET-MAD and D3(BJ) (160 atoms): 39 s on 8 vCPUs (AMD EPYC).", "search for the step's paths with the learned potential PET-MAD and D3(BJ), 2 runs (165 atoms): 6,379 to 12,609 s each on 16 vCPUs (AMD EPYC).", "r²SCAN+rVV10 relaxation in our DFT code, with the learned potential PET-MAD choosing the steps, 9 runs (160 to 165 atoms): 57 to 238 s each on 16 vCPUs (AMD EPYC, Intel Xeon).", "r²SCAN+rVV10 single point in our DFT code, with a search for lower electronic states, 20 runs (160 to 165 atoms): 136 to 271 s each on 16 vCPUs (AMD EPYC, Intel Xeon).", "r²SCAN+rVV10 relaxation of a molecule in our DFT code, with the learned potential PET-MAD choosing the steps, 3 runs (2 to 5 atoms): 18 to 19 s each on 8 vCPUs (AMD EPYC).", "r²SCAN+rVV10 single point of a molecule in our DFT code, with a search for lower electronic states, 3 runs (2 to 5 atoms): 19 to 37 s each on 8 vCPUs (AMD EPYC, Intel Xeon).", "r²SCAN+rVV10 search for saddles and their ends in our DFT code, with the learned potential PET-MAD choosing the steps, 2 runs (165 atoms): 11,697 to 14,262 s each on 16 vCPUs (AMD EPYC).", "search for the lowest product with the learned potential PET-MAD and D3(BJ) (165 atoms): 356 s on 16 vCPUs (Intel Xeon).", "rev-vdW-DF2 single point of a molecule in our DFT code, with a search for lower electronic states, 3 runs (2 to 5 atoms): 11 to 17 s each on 8 vCPUs (AMD EPYC).", "RPBE single point of a molecule in our DFT code, with a search for lower electronic states, 3 runs (2 to 5 atoms): 6 to 12 s each on 8 vCPUs (AMD EPYC, Intel Xeon).", "HSE06-D3(BJ) single point of a molecule in our DFT code, with a search for lower electronic states, 3 runs (2 to 5 atoms): 13 to 21 s each on 8 vCPUs (AMD EPYC).", "ωB97M-V single point of a molecule in our DFT code, with a search for lower electronic states, 3 runs (2 to 5 atoms): 36 to 65 s each on 8 vCPUs (AMD EPYC, Intel Xeon).", "rev-vdW-DF2 single point in our DFT code, with a search for lower electronic states, 4 runs (160 to 165 atoms): 71 to 147 s each on 16 vCPUs (AMD EPYC, Intel Xeon).", "RPBE single point in our DFT code, with a search for lower electronic states, 4 runs (160 to 165 atoms): 63 to 123 s each on 16 vCPUs (AMD EPYC).", "HSE06-D3(BJ) single point in our DFT code, with a search for lower electronic states, 4 runs (160 to 165 atoms): 25 to 28 s each on one H200.", "ωB97M-V single point in our DFT code, with a search for lower electronic states, 3 runs (160 to 165 atoms): 81 to 91 s each on one H200.", "ωB97M-V single point in our DFT code, with a search for lower electronic states (163 atoms): 92 s on one H100.", "r²SCAN+rVV10 force constants by finite differences in our DFT code, 11 runs (160 to 165 atoms): 455 to 1,849 s each on 16 vCPUs (AMD EPYC).", "r²SCAN+rVV10 force constants by finite differences in our DFT code, 3 runs (2 to 5 atoms): 41 to 55 s each on 8 vCPUs (AMD EPYC).", "rev-vdW-DF2 single points on 7 structures in our DFT code, with a search for lower electronic states (165 atoms): 1,028 s on 16 vCPUs (AMD EPYC).", "RPBE single points on 7 structures in our DFT code, with a search for lower electronic states (165 atoms): 824 s on 16 vCPUs (AMD EPYC).", "HSE06-D3(BJ) single points on 7 structures in our DFT code, with a search for lower electronic states (165 atoms): 201 s on one H200.", "ωB97M-V single points on 7 structures in our DFT code, with a search for lower electronic states (165 atoms): 676 s on one H200."]}